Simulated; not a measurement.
{"formula": "CaCuScTe2S", "space_group": "Cmcm", "property": "Bader charges", "method": {"name": "r²SCAN, with Bader's analysis of the density", "program": "our DFT code", "known_error": "In our tests on over 100 crystals, our DFT code's and VASP's mean charges of an element differed by 0.01 e in the median, and by about 0.3 e at most, in perchlorates, where our DFT code's match a calculation with all the electrons."}, "notes": ["A Bader charge is not an oxidation state: in a salt it's usually smaller, and in an alloy it also counts how the atoms share the space.", "Our own script averages the atoms' charges, and gives any maximum of the density on a bond between two like atoms of a non-metal or metalloid to those atoms.", "The values leave out spin–orbit coupling.", "The remaining notes are on the crystal's structure and ground state.", "r²SCAN puts Cu's and Ag's filled d levels too high, so such a compound's gap is typically 0.6 to 1.1 eV too narrow, and can close.", "With spin–orbit coupling a gap in r²SCAN is usually too narrow, so it needn't be nearer the real one than the gap without."], "values": {"mean_charges_e": {"Ca": 1.5, "Cu": 0.29, "Sc": 1.73, "Te": -1.12, "S": -1.29}, "mean_basin_volumes_Å3": {"Ca": 14.6, "Cu": 14.0, "Sc": 11.2, "Te": 38.1, "S": 25.9}}, "structure": {"cell": {"a": 4.045, "b": 13.871, "c": 10.107}, "sites": [["Ca", "4c", 0, 0.2793, 0.25], ["Cu", "4c", 0, 0.5159, 0.25], ["Sc", "4a", 0, 0, 0], ["Te", "8f", 0, 0.3557, 0.5614], ["S", "4c", 0, 0.9307, 0.25]], "relaxed_in": "r²SCAN", "starting_structure": "a calculated one from the Open Quantum Materials Database"}, "ground_state": {"method": "r²SCAN", "program": "our DFT code", "energy_above_hull_meV_per_atom": 70, "magnetic_order": "none"}, "run_times": {"this_property": ["Our DFT code, r²SCAN single point with Bader charges (12 atoms, 144 k-points): 30 s on 4 vCPUs (AMD EPYC)."]}}